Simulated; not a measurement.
{"formula": "CaNpVO6", "space_group": "C2/c", "property": "refractive index and optical absorption", "method": {"name": "r²SCAN by independent particles, moved to HSE06's gap, without excitons, local fields, phonons or spin–orbit coupling", "program": "dft", "known_error": "We have no test on magnets, and in our tests on 54 other crystals with direct gaps over 1.2 eV, it missed the refractive index measured below the gap by 3% on average."}, "notes": ["Spin–orbit coupling, which is left out, splits a partly filled f shell, and may change the gap and this spectrum markedly.", "The onsets share the error of HSE06's gap. We have no test on such magnets, and in our tests on four magnetic dioxides of actinides HSE06 missed the measured gap by 0.3 eV on average.", "The remaining notes are on the crystal's structure and ground state.", "A partly filled 5f shell has several states in r²SCAN, and a calculation can end in one that is up to 0.1 eV per atom above the lowest, with another gap and another ranking of the magnetic orders. An order of the 5f electrons can distort a crystal far more here than it really does: in our tests it strained a cubic one by 3.5%.", "The ground state's moments on neptunium are the spins alone, without the orbital moments that spin–orbit coupling brings. The real moments on neptunium, and their order, may be quite different, or they may vanish.", "r²SCAN puts the filled 5f levels of neptunium too high and the empty ones too low, so the real gap may be much wider than r²SCAN's, as it was by 1.5 to 2 eV in our tests of three dioxides.", "With spin–orbit coupling a gap in r²SCAN is usually too narrow, so it needn't be nearer the real one than the gap without.", "r²SCAN can choose the wrong magnetic order, or give one to a crystal that really has none."], "caution": "Some of these results are doubtful; see the notes after them.", "values": {"refractive_index_at_long_wavelengths": 1.93, "electronic_permittivity": 3.71, "refractive_index_at_589_nm": 1.97, "refractive_index_at_589_nm_by_polarisation": {"at 30° from c": 1.8, "along b": 2.0, "at 38° from a": 2.1}, "birefringence_at_long_wavelengths": 0.286, "birefringence_at_589_nm": 0.302, "abbe_number": 28, "onset_of_direct_absorption_at_1_per_μm_eV": 3.48, "onset_above_band_gap_eV": 0.05, "onset_of_direct_absorption_at_10_per_μm_eV": 3.75, "direct_absorption_at_589_nm_per_μm": 0, "efficiency_of_an_ideal_solar_cell_0.5_μm_thick_by_direct_absorption_percent": 1.3}, "structure": {"cell": {"a": 4.611, "b": 11.653, "c": 9.996, "beta": 97.74}, "sites": [["Ca", "4a", 0, 0, 0], ["Np", "4e", 0, 0.3154, 0.25], ["V", "4e", 0, 0.5837, 0.25], ["O", "8f", 0.1404, 0.4886, 0.1445], ["O", "8f", 0.1757, 0.1738, 0.6207], ["O", "8f", 0.2158, 0.1533, 0.1557]], "relaxed_in": "r²SCAN", "starting_structure": "a calculated one from the Alexandria database"}, "ground_state": {"method": "r²SCAN", "program": "dft", "energy_above_hull_meV_per_atom": 67, "magnetic_order": "antiferromagnetic", "kind_of_order_is_decided_in_this_method": false}, "notes_on_the_results": {"notes": ["Every transition is moved up by 1.93 eV, which makes the least direct gap 3.48 eV, as in HSE06. The band gap in HSE06 is 3.43 eV, and without phonons nothing is absorbed between the two.", "The transition across r²SCAN's least direct gap is forbidden or nearly so: its Kane energy 2|p|²/m is under 0.01 eV. No transition at that point up to 3.0 eV higher has a mean Kane energy of 1 eV.", "Some polarisation reaches 1 per μm at 3.48 eV, and at 5.21 eV all of them do, a spread of 1.73 eV. The first polarisation lies along b and the last at 3° from c, 90° apart. In between, the strongest absorption falls back to 0.72 per μm, at 4.64 eV.", "Up to 10 eV, the mean ε₂, smoothed by 0.1 eV, has peaks of 1.1 at 3.8 eV, 0.28 at 4.5 eV and 3.3 at 6.9 eV.", "The shift exceeds the gap that it corrects, so the strength of the absorption near the edge is uncertain. Where that absorption is strong, the index is uncertain too, even at long wavelengths. In a magnet one shift for all transitions is crude, and those within an ion's own shell, which colour many such crystals, are missing. With Np, spin–orbit coupling could lower the edge by anything from almost nothing to about 1.2 eV, and no value from this spectrum is corrected for that. If p, d or f levels of Np form a band edge, spin–orbit coupling mixes them, which can brighten a weak or forbidden transition, though not one that parity forbids, and can shrink the spread between polarisations. r²SCAN misplaces the f levels of Np, so the transitions from or to them are unreliable.", "The remaining notes are on the crystal's structure and ground state.", "The crystal's relaxation began in space group P-31c with 18 atoms in the primitive cell, and didn't keep that symmetry.", "The magnetic order is undecided, since a start with parallel spins from this structure ends lower.", "Against the structure on which the magnetic orders were first compared, the lowest one's relaxation strains the crystal by up to 24.8% and shifts atoms by up to 0.83 Å.", "Relaxed from the crystal's structure, a start with parallel spins ends as low or lower, so the magnetic order is in doubt.", "The magnetic order is in doubt, since the runs that ranked the orders may have filled the orbitals differently.", "The ground state's band edges weren't searched for again with spin–orbit coupling, so its gap with that may be too wide."]}, "run_times": {"this_property": ["HSE06 single point with band energies, 2 runs (36 atoms, 20 k-points, bands at 7 k-points, spin-polarised): 13 min each on 32 vCPUs (Intel Xeon).", "PBEsol+U single point, 2 runs (36 atoms, 6 k-points, spin-polarised): 36 to 71 s each on 4 vCPUs (Intel Xeon).", "PBEsol+U search for the lowest filling of the orbitals (36 atoms, 6 k-points, spin-polarised, light settings): 5.6 min on 4 vCPUs (Intel Xeon).", "r²SCAN single point with independent-particle optics, 2 runs (36 atoms, 72 k-points, spin-polarised): 41 s (1 k-point for the optics, 140 empty bands) and 73 min (200 empty bands, k·p interpolation between the k-points) on 16 vCPUs.", "Together these used 34 vCPU-hours."]}}